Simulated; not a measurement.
{"formula": "NbFeAl2", "space_group": "P4/mmm", "property": "magnetic ordering temperature, exchange couplings and magnons", "method": {"name": "r²SCAN linear response, with a classical Monte Carlo", "program": "The DFT code and UppASD 6.0.2"}, "notes": ["The spins are turned slightly, with all the electrons free to relax, and the energy is mapped on E = −Σ J e·e over pairs of unit vectors, so a positive J favours parallel spins.", "The model leaves out anisotropy, which can hold a collinear order against a small gain.", "The Curie–Weiss temperature is much rougher than an ordering temperature, and can have the wrong sign where couplings compete.", "A coupling's neighbours are the number of such pairs that an atom of its first site has, on average.", "The remaining notes are on the crystal's structure and ground state.", "r²SCAN puts the magnetic metals Cr, Fe and Co too low in energy beside many of their compounds, so one that has been made can seem unstable, most of all where that element is among its competing phases.", "r²SCAN can give a metal moments that are too large, or that the real one lacks, and can choose the wrong order."], "caution": "Some of these results are doubtful; see the notes after them.", "structure": {"cell": {"a": 2.89, "c": 6.821}, "sites": [["Nb", "1a", 0, 0, 0], ["Fe", "1b", 0, 0, 0.5], ["Al", "2h", 0.5, 0.5, 0.2995]], "relaxed_in": "r²SCAN", "starting_structure": "a calculated one from the Alexandria database"}, "values": {"neel_temperature_K": null, "mean_field_temperature_K": null, "curie_weiss_temperature_K": 1450, "model_keeps_the_order": false, "magnon_bandwidth_meV": null, "mean_spins_with_what_they_induce_μB": {"Fe": 1.07}, "chief_couplings": [{"pair": "Fe–Fe", "distance_Å": 2.89, "neighbours": 4, "spins": "opposed", "J_meV": 1.4}, {"pair": "Fe–Fe", "distance_Å": 4.09, "neighbours": 4, "spins": "parallel", "J_meV": 29.5}, {"pair": "Fe–Fe", "distance_Å": 5.78, "neighbours": 4, "spins": "parallel", "J_meV": 17.9}, {"pair": "Fe–Fe", "distance_Å": 6.46, "neighbours": 8, "spins": "opposed", "J_meV": 13.0}, {"pair": "Fe–Fe", "distance_Å": 6.82, "neighbours": 2, "spins": "parallel", "J_meV": 6.4}, {"pair": "Fe–Fe", "distance_Å": 8.17, "neighbours": 4, "spins": "parallel", "J_meV": 4.0}, {"pair": "Fe–Fe", "distance_Å": 8.67, "neighbours": 4, "spins": "opposed", "J_meV": 6.0}, {"pair": "Fe–Fe", "distance_Å": 9.14, "neighbours": 8, "spins": "parallel", "J_meV": 4.3}]}, "ground_state": {"method": "r²SCAN", "program": "dft", "energy_above_hull_meV_per_atom": 103, "magnetic_order": "antiferromagnetic"}, "notes_on_the_results": {"notes": ["The state that began with all its spins parallel has moments of quite other sizes, and lies 22 meV per spin above this order in r²SCAN, which is far more than in the model. So its spins don't follow the model, and none of these values can be relied on.", "In this calculation it is a metal. The moment on Nb (0.38 μB) counts as induced, and not as a spin. Induced moments are by Hirshfeld's partitioning.", "All of one atom's couplings add up to: Fe +122 meV. In such a sum each counts as positive where it favours this order. The model fades them out between 12 and 24 Å, and each sum is of the faded ones, though the chief couplings are given whole. In the model, parallel spins lie 126 meV per spin below this order, with the structure held.", "Cooled in UppASD, the model ends in another collinear order, 130 meV per spin below this order. That gain is 67.4% of the cooled state's energy. In that state the Fe–Fe pairs at 6.46 Å that are opposed in this order have a mean cosine of +1.00, and the Fe–Fe pairs at 8.67 Å that are opposed in this order have a mean cosine of +1.00.", "In a classical Monte Carlo (UppASD) the cooled state orders at 1170 K, against 1450 K in mean field. Since that state isn't the collinear order that was calculated, neither of its temperatures is given as a value. Couplings from small turns may not hold so far from the calculated order, so they suggest only that turning some spins would lower it. In one direction its order has next to no stiffness, since its layers or chains are hardly coupled or since couplings cancel, and a lone layer or chain of such spins never quite orders. So the Monte Carlo's figure is only an estimate: the temperature at which the order spreads across the finite sample that was simulated, or across one of its layers. Whether and where the real crystal orders would depend on its anisotropy and on quantum fluctuations, which are left out.", "The response is on a k-mesh of 864 points, with a smearing of 0.1 eV.", "A metal's distant couplings converge slowly. In our test on 142 metals of up to 16 atoms, by the force theorem, a k-mesh 1.5 times as fine, with the couplings faded out by 36 Å, changed the mean-field temperature by a median 1%. It changed those stiffnesses and magnon speeds that we would give as values by a median 3%, and one in ten by over 14%, and it reversed the order's stability against small turns in 9 of the metals."]}, "run_times": {"this_property": ["r²SCAN single point (8 atoms, 128 k-points, spin-polarised, light settings): 4 s on 4 vCPUs (AMD EPYC).", "r²SCAN single point with exchange couplings (8 atoms, 864 k-points, spin-polarised): 5.4 min on 4 vCPUs (Intel Xeon).", "UppASD, classical Heisenberg Monte Carlo temperature scan with the model's ground state (2 spins and 1,018 couplings per cell, supercells of some thousands of spins): 12 min on 2 vCPUs (AMD EPYC).", "Together these used 46 vCPU-minutes."]}}